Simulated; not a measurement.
{"formula": "Ga2O3", "space_group": "C2/m", "property": "the electronic and static permittivities, Born charges and optical vibrations at Γ", "method": {"name": "the dielectric response, starting from the crystal as relaxed in RPBE", "program": "our DFT code", "run_in": "RPBE", "as_run": ["Our DFT code calculated the response to a field and the vibrations at Γ by perturbation theory in RPBE, for the relaxed crystal. The k-mesh may be coarse for the vibrations. It wasn't refined further, since a small error in their forces would change the static permittivity by under 4%."], "by_quantity": ["birefringence: RPBE, of the electrons alone, at long wavelengths; in size", "refractive index: RPBE, of the electrons alone, at long wavelengths"], "in_general": "Perturbation theory gives the electronic permittivity and, except in most magnets, the Born charges. Where it can't take the ground state's functional, another stands in. Harmonic vibrations give the ions' part. Against measurements, r²SCAN's electronic permittivity was typically 5% off (HSE06's 2%), at worst 31% high or 66% low, and the top frequency 3%. Across 120 crystals, r²SCAN's static permittivity was typically 4% off below 20, and 21% above. Our DFT code gives the electrons' response and force constants. A repeat uses VASP. Our own scripts take slopes where runs give only forces or Berry phases, impose symmetry and sum rules, find the modes, and apply Gonze and Lee's formulas."}, "notes": ["Our DFT code calculated the response to a field and the vibrations at Γ by perturbation theory in RPBE, for the relaxed crystal. The k-mesh may be coarse for the vibrations. It wasn't refined further, since a small error in their forces would change the static permittivity by under 4%."], "structure": {"cell": {"a": 12.599, "b": 3.108, "c": 5.928, "beta": 103.68}, "sites": [["Ga", "4i", 0.0895, 0, 0.2947], ["Ga", "4i", 0.3417, 0, 0.1857], ["O", "4i", 0.1623, 0, 0.6092], ["O", "4i", 0.174, 0, 0.0655], ["O", "4i", 0.4958, 0, 0.757]], "relaxed_in": "RPBE", "starting_structure": "a measured one from the Crystallography Open Database"}, "values": {"electronic_permittivity": 4.25, "static_permittivity": 12.7, "refractive_index": 2.062, "birefringence": 0.034, "lowest_optical_vibration_at_Γ_in_cm⁻¹": 103, "highest_vibration_at_Γ_without_the_longitudinal_shift_in_cm⁻¹": 691, "highest_vibration_at_Γ_with_the_longitudinal_shift_in_cm⁻¹": 722}, "notes_on_the_results": {"notes": ["Electronic permittivity ε∞, with the ions held: 4.29 along b, and from 4.16 to 4.30 in the plane of a and c, with a mean of 4.25. Well below the gap and above the vibrations, the mean gives a refractive index of 2.062, and the birefringence is 0.034.", "Born charges in e, as means over directions: Ga1 +2.93 (principal values +2.60, +2.92 and +3.28), Ga2 +3.32 (principal values +2.91, +3.51 and +3.55), O1 −2.05 (principal values −2.60, −2.14 and −1.40), O2 −2.21 (principal values −2.58, −2.08 and −1.97), O3 −2.00 (principal values −2.38, −2.32 and −1.31).", "Static permittivity, with the ions free and the cell held: 12.2 along b, and from 11.9 to 14.1 in the plane of a and c, with a mean of 12.7. Of the 8.48 that the ions add to the mean, 2.02 comes from the vibration at 192 cm⁻¹ (kinetic energy 82% O and 18% Ga), 1.29 from that at 267 cm⁻¹ (92% O) and 1.27 from that at 380 cm⁻¹ (87% O and 13% Ga). The lowest vibration that adds 0.1 or more is at 143 cm⁻¹ (92% Ga), and adds 0.16. The polar vibrations' mean frequency, weighted by what each adds and taken over inverse squares, is 262 cm⁻¹.", "Optical vibrations at Γ, without the longitudinal shift, run from 103 to 691 cm⁻¹, and number 27. The lowest one's kinetic energy is 91% Ga, and the highest one's 97% O. With the field that a long polar wave brings, the highest frequency in any direction is 722 cm⁻¹, and that vibration's kinetic energy is 86% O and 14% Ga."]}, "run_times": {"this_calculation": ["Our DFT code, RPBE DFPT Γ-point phonons, permittivity and Born charges with their ground state (10 atoms, 135 k-points, 240-point k-mesh for the field's response in a reduced basis): 2.7 min on 16 vCPUs (Intel Xeon)."]}}